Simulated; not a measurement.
{"formula": "SrSn2Te3", "space_group": "Pmc2_1", "property": "orbital make-up of the electronic states", "method": {"name": "r²SCAN+rVV10, with Löwdin's projections of the states", "program": "our DFT code", "known_error": "In our tests on 61 crystals, our DFT code and VASP agreed within 0.05 eV on a centre and 1 point on a share nine times in ten, but another choice of orbitals often changes a share by 10 to 60% of itself, and typically moves a centre by 0.1 eV, or by 0.3 for an early metal's d and 0.7 for a metal's p."}, "notes": ["Our DFT code projects the states on free atoms' orbitals, made orthogonal by Löwdin's method, and our own script averages over energy, so counts and shares are approximate.", "A shell's centre is the mean energy of the middle 80% of its filled states, over all its element's atoms, and its marks are the means around their 10% and 90% points. Its count includes its share of the bonds, so a formally empty shell has one too.", "Energies are from the valence-band top, and states are counted down to −17 eV. A shell may have gaps between its marks, so its centre is a mean and needn't be a level. Weight in a distant band can pull a mark far out, and the centre too.", "The shares of the highest filled and the lowest empty state are means over any states that are degenerate with them. Those within 0.3 eV can differ, since a flatter band nearby can outweigh that state.", "The rest of the states lies in shells that aren't named, such as most elements' outer s, or in no orbital, as between the atoms. Most metals' empty p shells aren't projected on, so their neighbours' counts and shares take in part of that weight.", "The empty d shell of Sr is projected on for the shares, and not for the counts.", "The d shell of Sr is wide enough to take in part of the neighbours' states, so its weight in the filled states can be too high.", "These states are calculated without spin–orbit coupling, which would split Sn 5p and Te 5p.", "The remaining notes are on the crystal's structure and ground state.", "Without spin–orbit coupling, a narrow gap in r²SCAN+rVV10 of a compound of Sb, Te, Hg or Tl can be too wide as well as too narrow."], "structure": {"cell": {"a": 4.321, "b": 11.786, "c": 7.905}, "sites": [["Sr", "2a", 0, 0.1264, 0], ["Sn", "2a", 0, 0.1799, 0.4544], ["Sn", "2b", 0.5, 0.4918, 0.4885], ["Te", "2a", 0, 0.3723, 0.6864], ["Te", "2b", 0.5, 0.0628, 0.6878], ["Te", "2b", 0.5, 0.2944, 0.2055]], "relaxed_in": "r²SCAN+rVV10", "starting_structure": "a calculated one from the Alexandria database"}, "values": {"filled_shells": {"Sn 5s": {"electrons_per_atom": 1.9, "centre_eV": -6.2, "lower_mark_eV": -9.3, "upper_mark_eV": -1.0}, "Sn 5p": {"electrons_per_atom": 2.0, "centre_eV": null, "lower_mark_eV": null, "upper_mark_eV": -1.3}, "Te 5s": {"electrons_per_atom": 1.8, "centre_eV": -11.09, "lower_mark_eV": -12.0, "upper_mark_eV": -8.1}, "Te 5p": {"electrons_per_atom": 4.6, "centre_eV": -2.46, "lower_mark_eV": -5.1, "upper_mark_eV": -0.9}}, "shares_within_0.3_eV_of_the_valence_band_top_percent": {"Te 5p": 60, "Sn 5s": 19, "Sn 5p": 12, "Sr 4d": 5, "Te 5s": 2, "the rest": 3}, "shares_within_0.3_eV_of_the_conduction_band_bottom_percent": {"Sn 5p": 57, "Te 5p": 15, "Sr 4d": 10, "Te 5s": 8, "Sn 5s": 3, "the rest": 7}, "shares_of_the_highest_filled_state_percent": {"Te 5p": 61, "Sn 5s": 22, "Sn 5p": 12, "Sr 4d": 2, "Te 5s": 2, "the rest": 1}, "shares_of_the_lowest_empty_state_percent": {"Sn 5p": 61, "Te 5p": 11, "Te 5s": 9, "Sr 4d": 9, "Sn 5s": 3, "the rest": 8}}, "ground_state": {"method": "r²SCAN+rVV10", "program": "our DFT code", "energy_above_hull_meV_per_atom": 83, "magnetic_order": "none"}, "notes_on_the_results": {"notes": ["Part of Sn 5p lies far down, among the s bands, which pull its lower mark down to −10.2 eV, and can pull its centre too, which comes out at −3.68 eV, so neither is given as a value.", "The remaining notes are on the crystal's structure and ground state.", "Another structure of this formula, one from Alexandria in space group Immm, lies 42 meV per atom below the crystal."]}, "run_times": {"this_property": ["Our DFT code, r²SCAN+rVV10 single point with density of states, 2 runs (12 atoms, 84 k-points, 455-point k-mesh for the density of states): 51 to 65 s each on 16 vCPUs (AMD EPYC).", "Of these, the runs added for the analysis of the shells (methods run: r²SCAN+rVV10) used 14 vCPU-minutes.", "Of these, the runs added for the analysis of the band edges (methods run: r²SCAN+rVV10) used 17 vCPU-minutes.", "A calculation may also rest on runs that weren't added for it."]}}